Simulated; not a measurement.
{"formula": "BaHfCuAs3", "space_group": "Cmcm", "property": "relaxed structure and formation energy", "method": {"name": "r²SCAN", "program": "dft", "known_error": "On compounds other than oxides and halides in our tests, it missed measured formation enthalpies by 0.06 eV per atom and volumes by 1.6% on average. Its competing phases and elements may have used any of our builds. Put on one zero, their energies agreed within 0.13 meV per atom in nine of ten, but about one magnetic run in fifty ended in another state."}, "notes": ["A learned potential took the relaxation's first steps, and DFT finished it. No distortion of lower symmetry was looked for, except any that an order of spins or orbitals brings, so the crystal may be unstable against one.", "The values with spin–orbit coupling rest on a further run, with no atom moved. All the others leave it out.", "The hull is built from a list of measured and predicted phases of these elements, in the same method. Most of those were relaxed by a learned potential and then loosely by DFT, which in a few left the potential's cell as it was.", "In our tests the cohesive energies of 22 transition metals missed by 0.4 eV per atom on average, and a compound carries its elements' errors in proportion.", "The states at the Fermi level are averaged over about 0.1 eV.", "A label such as As1 counts that element's sites, in the structure's order.", "Our list of phases has no other structure of this formula, so none was compared."], "structure": {"cell": {"a": 4.142, "b": 15.726, "c": 8.859}, "sites": [["Ba", "4c", 0, 0.2475, 0.25], ["Hf", "4a", 0, 0, 0], ["Cu", "4c", 0, 0.4791, 0.25], ["As", "4c", 0, 0.9019, 0.25], ["As", "8f", 0, 0.3918, 0.598]], "relaxed_in": "r²SCAN", "before_relaxation": {"source": "a calculated one from the Alexandria database", "space_group": "Cmcm", "cell": {"a": 4.19, "b": 15.85, "c": 8.791}, "sites": [["Ba", "4c", 0, 0.2442, 0.25], ["Hf", "4a", 0, 0, 0], ["Cu", "4c", 0, 0.4774, 0.25], ["As", "4c", 0, 0.8992, 0.25], ["As", "8f", 0, 0.3921, 0.5956]]}}, "values": {"formation_energy_eV_per_atom": -0.877, "energy_above_hull_meV_per_atom": 20, "cohesive_energy_eV_per_atom": 4.36, "band_gap_eV": 0.0, "states_at_fermi_level_per_eV_per_atom": 0.17, "unenhanced_sommerfeld_coefficient_mJ_per_K2_per_mol_of_atoms": 0.41, "density_g_per_cm3": 6.95, "volume_Å3_per_atom": 24.04, "magnetic_order": "none", "formation_energy_with_spin_orbit_eV_per_atom": -0.877, "band_gap_with_spin_orbit_eV": 0.0, "states_at_fermi_level_with_spin_orbit_per_eV_per_atom": 0.17, "dimensions_of_bonding": 3, "is_polar": false, "nearest_neighbours_Å": {"Cu–As": 2.4, "Hf–As": 2.7, "Ba–As": 3.19}, "neighbours": {"Ba": "8 As (2 at 3.19, 4 at 3.30 and 2 at 3.83 Å) and 1 Cu at 3.64 Å", "Hf": "6 As (2 at 2.70 and 4 at 2.82 Å) and 4 Cu at 3.05 Å [HfAs₆ octahedron, angles 85 to 95°]", "Cu": "6 As (2 at 2.40, 2 at 2.44 and 2 at 3.38 Å) and 4 Hf at 3.05 Å", "As1": "2 Cu at 2.40 Å (119° apart), 2 Hf at 2.70 Å and 2 Ba at 3.19 Å", "As2": "2 Cu at 2.44 and 3.38 Å, 1 As at 2.69 Å, 2 Hf at 2.82 Å and 3 Ba (2 at 3.30 and 1 at 3.83 Å)"}, "lowest_mixture_of_other_formulas": [{"formula": "Ba2Cu3As4", "space_group": "Ibam", "share_of_atoms": 0.5, "formation_energy_eV_per_atom": -0.692, "structure_is_by_analogy": true}, {"formula": "BaHfAs2", "space_group": "R-3m", "share_of_atoms": 0.222, "formation_energy_eV_per_atom": -1.274, "structure_is_from": "Alexandria"}, {"formula": "HfAs2", "space_group": "Pnma", "share_of_atoms": 0.167, "formation_energy_eV_per_atom": -0.842, "structure_is_from": "the Materials Project"}, {"formula": "HfAs", "space_group": "P6_3/mmc", "share_of_atoms": 0.111, "formation_energy_eV_per_atom": -1.151, "structure_is_from": "the Materials Project"}], "energy_above_that_mixture_meV_per_atom": 20}, "notes_on_the_results": {"notes": ["Through its 8 As, Ba shares faces with 2 Ba and 1 Cu, edges with 4 Ba, 6 Hf and 2 Cu, and corners with 4 Hf and 8 Cu. Through its 6 As, Hf shares faces with 4 Cu, edges with 6 Ba and 2 Hf, and corners with 4 Ba and 2 Hf (Hf–As–Hf 110°). Through its 6 As, Cu shares faces with 1 Ba and 4 Hf, edges with 2 Ba and 2 Cu, and corners with 8 Ba and 2 Cu (Cu–As–Cu 119°).", "The formation energy is relative to bcc Ba, hcp Hf, fcc Cu and black As (not its usual form).", "No lower state came from starting with parallel spins.", "Its electrons could fill whole bands, but these overlap the next by at least 0.76 eV."]}, "run_times": {"relaxation_and_ground_state": ["The learned potential PET-MAD, first guess at the structure, which DFT may not use (12 atoms): 12 s on 4 vCPUs (AMD EPYC).", "r²SCAN single point, 5 runs (12 atoms): from 24 s (108 k-points, light settings) to 63 s (288 k-points) on 4 vCPUs (Intel Xeon), summing to 3.6 min.", "r²SCAN relaxation (12 atoms, 144 k-points, 6 steps): 13 s on 16 vCPUs (AMD EPYC).", "r²SCAN single point with band energies (12 atoms, 192 k-points, bands at 168 k-points): 20 s on 16 vCPUs (AMD EPYC).", "r²SCAN single point with density of states (12 atoms, 80 k-points, 640-point k-mesh for the density of states): 17 s on 16 vCPUs (AMD EPYC).", "r²SCAN+SOC single point with density of states (12 atoms, 80 k-points, 640-point k-mesh for the density of states): 1.8 min on 16 vCPUs (Intel Xeon).", "Together these used 57 vCPU-minutes."]}}